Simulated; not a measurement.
{"formula": "C4H4BrN2O3Rb", "space_group": "P2_1/c", "property": "electric field gradients and quadrupole couplings", "method": {"name": "r²SCAN+rVV10", "program": "dft", "known_error": "In our tests on 74 crystals, 83 quadrupole couplings of various elements lay typically 10% from the measured ones, and within 25% four times in five, though small ones can be far off."}, "notes": ["The gradients are for atoms at rest. Vzz is the tensor's principal value of largest size. A coupling is the size of eQVzz/h, for the isotope's tabulated quadrupole moment Q (Stone, IAEA, INDC(NDS)-0833, 2021). A site's number counts its element's sites in the structure's order.", "Our tests had no ²H, and no ¹⁴N in a molecule. Where water or a CH₃, NH₃ or NH₄ group turns, a measured coupling is an average, and can be far smaller.", "The remaining notes are on the crystal's structure and ground state.", "The gap in r²SCAN+rVV10 is typically 20 to 30% too narrow, by our tests."], "caution": "Some of these results are doubtful; see the notes after them.", "values": {"sites": {"Rb": {"Vzz_1e21_V_per_m2": -2.52, "asymmetry": 0.86, "isotope": "87Rb", "quadrupole_coupling_size_MHz": 8.12, "highest_NQR_line_MHz": 4.53}, "C1": {"Vzz_1e21_V_per_m2": 3.91, "asymmetry": 0.63}, "C2": {"Vzz_1e21_V_per_m2": 2.72, "asymmetry": 0.43}, "C3": {"Vzz_1e21_V_per_m2": 0.99, "asymmetry": 0.89}, "C4": {"Vzz_1e21_V_per_m2": 3.98, "asymmetry": 0.62}, "O1": {"Vzz_1e21_V_per_m2": -15.3, "asymmetry": 0.09, "isotope": "17O", "quadrupole_coupling_size_MHz": 9.5, "highest_NQR_line_MHz": 2.84}, "O2": {"Vzz_1e21_V_per_m2": -13.6, "asymmetry": 0.55, "isotope": "17O", "quadrupole_coupling_size_MHz": 8.4, "highest_NQR_line_MHz": 2.39}, "O3": {"Vzz_1e21_V_per_m2": -15.4, "asymmetry": 0.09, "isotope": "17O", "quadrupole_coupling_size_MHz": 9.52, "highest_NQR_line_MHz": 2.85}, "N1": {"Vzz_1e21_V_per_m2": -6.2, "asymmetry": 0.45, "isotope": "14N", "quadrupole_coupling_size_MHz": 3.07, "highest_NQR_line_MHz": 2.65}, "N2": {"Vzz_1e21_V_per_m2": -6.33, "asymmetry": 0.42, "isotope": "14N", "quadrupole_coupling_size_MHz": 3.13, "highest_NQR_line_MHz": 2.68}, "H1": {"Vzz_1e21_V_per_m2": 2.67, "asymmetry": 0.18, "isotope": "2H", "quadrupole_coupling_size_MHz": 0.184, "highest_NQR_line_MHz": 0.147}, "H2": {"Vzz_1e21_V_per_m2": 2.61, "asymmetry": 0.06, "isotope": "2H", "quadrupole_coupling_size_MHz": 0.18, "highest_NQR_line_MHz": 0.138}, "H3": {"Vzz_1e21_V_per_m2": 2.54, "asymmetry": 0.05, "isotope": "2H", "quadrupole_coupling_size_MHz": 0.175, "highest_NQR_line_MHz": 0.134}, "H4": {"Vzz_1e21_V_per_m2": 2.82, "asymmetry": 0.21, "isotope": "2H", "quadrupole_coupling_size_MHz": 0.195, "highest_NQR_line_MHz": 0.156}, "Br": {"Vzz_1e21_V_per_m2": 4.89, "asymmetry": 0.66, "Vzz_axis": "at 14° to the line to its nearest atom, an H", "isotope": "79Br", "quadrupole_coupling_size_MHz": 36.5, "highest_NQR_line_MHz": 19.6}}}, "structure": {"cell": {"a": 8.805, "b": 8.785, "c": 13.134, "beta": 130.74}, "sites": [["Rb", "4e", 0.1536, 0.1094, 0.3722], ["C", "4e", 0.2254, 0.6398, 0.6629], ["C", "4e", 0.3313, 0.5108, 0.5541], ["C", "4e", 0.34, 0.7231, 0.1792], ["C", "4e", 0.3979, 0.7174, 0.0946], ["O", "4e", 0.1326, 0.634, 0.7023], ["O", "4e", 0.3535, 0.1094, 0.0171], ["O", "4e", 0.4578, 0.6022, 0.0789], ["N", "4e", 0.2416, 0.5138, 0.6084], ["N", "4e", 0.3923, 0.6466, 0.5407], ["H", "4e", 0.1892, 0.0897, 0.1125], ["H", "4e", 0.2645, 0.6179, 0.1681], ["H", "4e", 0.4826, 0.7282, 0.2837], ["H", "4e", 0.4675, 0.6395, 0.5054], ["Br", "4e", 0.1207, 0.1736, 0.6366]], "relaxed_in": "r²SCAN+rVV10", "starting_structure": "a measured one from the Crystallography Open Database"}, "ground_state": {"method": "r²SCAN+rVV10", "program": "dft", "energy_above_hull_meV_per_atom": 83, "magnetic_order": "none"}, "notes_on_the_results": {"notes": ["By Löwdin's projections, Br's p orbital along the axis of Vzz holds 1.87 electrons, and the two across it 1.94 each on average. These counts move charge from anions to cations, so they compare only between sites with like neighbours, and to about 0.03 electron. In our tests an imbalance of under 0.2 electron followed the gradient poorly.", "Where the asymmetry is near 1, Vzz's sign and axis say little."]}, "run_times": {"this_property": ["r²SCAN+rVV10 single point with electric field gradients (60 atoms, 54 k-points): 24 s on 16 vCPUs (AMD EPYC).", "r²SCAN+rVV10 single point (60 atoms, 54 k-points): 45 s on 16 vCPUs (AMD EPYC).", "Together these used 18 vCPU-minutes."]}}